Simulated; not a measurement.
{"formula": "InAs", "space_group": "F-43m", "property": "orbital make-up of the electronic states", "method": {"name": "r²SCAN+rVV10, with Löwdin's projections of the states", "program": "our DFT code", "known_error": "In our tests on 61 crystals, our DFT code and VASP agreed within 0.05 eV on a centre and 1 point on a share nine times in ten, but another choice of orbitals often changes a share by 10 to 60% of itself, and typically moves a centre by 0.1 eV, or by 0.3 for an early metal's d and 0.7 for a metal's p."}, "notes": ["Our DFT code projects the states on free atoms' orbitals, made orthogonal by Löwdin's method, and our own script averages over energy, so counts and shares are approximate.", "A shell's centre is the mean energy of the middle 80% of its filled states, over all its element's atoms, and its marks are the means around their 10% and 90% points. Its count includes its share of the bonds, so a formally empty shell has one too.", "Energies are from the valence-band top, and states are counted down to −17 eV. A shell may have gaps between its marks, so its centre is a mean and needn't be a level. Weight in a distant band can pull a mark far out, and the centre too.", "The shares of the highest filled and the lowest empty state are means over any states that are degenerate with them. Those within 0.3 eV can differ, since a flatter band nearby can outweigh that state.", "The rest of the states lies in shells that aren't named, such as most elements' outer s, or in no orbital, as between the atoms.", "These states are calculated without spin–orbit coupling, which would split In 5p."], "caution": "Some of these results are doubtful; see the notes after them.", "values": {"filled_shells": {"In 5s": {"electrons_per_atom": 1.0, "centre_eV": -5.86, "lower_mark_eV": -11.0, "upper_mark_eV": -3.2}, "In 5p": {"electrons_per_atom": 1.7, "centre_eV": null, "lower_mark_eV": null, "upper_mark_eV": -1.2}, "As 4s": {"electrons_per_atom": 1.5, "centre_eV": -10.63, "lower_mark_eV": -12.4, "upper_mark_eV": -7.2}, "As 4p": {"electrons_per_atom": 3.8, "centre_eV": -2.57, "lower_mark_eV": -5.5, "upper_mark_eV": -0.9}}, "shares_within_0.3_eV_of_the_valence_band_top_percent": {"As 4p": 86, "In 5p": 11, "the rest": 2}, "shares_within_0.3_eV_of_the_conduction_band_bottom_percent": {"In 5s": 55, "As 4s": 31, "As 4p": 11, "In 5p": 2, "the rest": 1}, "shares_of_the_highest_filled_state_percent": {"As 4p": 90, "In 5p": 8, "the rest": 2}, "shares_of_the_lowest_empty_state_percent": {"In 5s": 63, "As 4s": 36, "the rest": 1}}, "structure": {"cell": {"a": 6.083}, "sites": [["In", "4a", 0, 0, 0], ["As", "4c", 0.25, 0.25, 0.25]], "relaxed_in": "r²SCAN+rVV10", "starting_structure": "a measured one from the Crystallography Open Database"}, "ground_state": {"method": "r²SCAN+rVV10", "program": "our DFT code", "energy_above_hull_meV_per_atom": 0, "magnetic_order": "none"}, "notes_on_the_results": {"notes": ["Part of In 5p lies far down, among the s bands, which pull its lower mark down to −10.8 eV, and can pull its centre too, which comes out at −4.11 eV, so neither is given as a value.", "At the conduction-band bottom the band is so light that few k-points lie near it, so the shares within 0.3 eV of it may be off by 10 points.", "The remaining notes are on the crystal's structure and ground state.", "In r²SCAN+rVV10, a gap as narrow as this crystal's is often half the real one, or less."]}, "run_times": {"this_property": ["Our DFT code, r²SCAN+rVV10 single point with density of states (2 atoms, 8×8×8 k-mesh, 16×16×16 k-mesh for the density of states): 4 s on 4 vCPUs (AMD EPYC)."]}}